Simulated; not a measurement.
{"formula": "CoPt9Ga2", "space_group": "P4/mmm", "property": "orbital make-up of the electronic states", "method": {"name": "r²SCAN, with Löwdin's projections of the states", "program": "our DFT code", "known_error": "In our tests on 61 crystals, our DFT code and VASP agreed within 0.05 eV on a centre and 1 point on a share nine times in ten, but another choice of orbitals often changes a share by 10 to 60% of itself, and typically moves a centre by 0.1 eV, or by 0.3 for an early metal's d and 0.7 for a metal's p."}, "notes": ["Our DFT code projects the states on free atoms' orbitals, made orthogonal by Löwdin's method, and our own script averages over energy, so counts and shares are approximate.", "A shell's centre is the mean energy of the middle 80% of its filled states, over all its element's atoms, and its marks are the means around their 10% and 90% points. Its count includes its share of the bonds, so a formally empty shell has one too.", "Energies are from the Fermi level, and states are counted down to −12 eV, or −17 for Ga 4s and Ga 4p. A shell may have gaps between its marks, so its centre is a mean and needn't be a level. Weight in a distant band can pull a mark far out, and the centre too.", "Densities of states are of both spins, and are converged to about 5%, except beside narrow peaks and in dips. Those at the Fermi level are averaged over about 0.1 eV, so beside a steep edge they take in its tail.", "The rest of the states lies in shells that aren't named, such as most elements' outer s, or in no orbital, as between the atoms. Most metals' empty p shells aren't projected on, so their neighbours' counts and shares take in part of that weight.", "These states are calculated without spin–orbit coupling, which would split Pt 5d.", "The remaining notes are on the crystal's structure and ground state.", "r²SCAN puts the magnetic metals Cr, Fe and Co too low in energy beside many of their compounds, so one that has been made can seem unstable, most of all where that element is among its competing phases.", "r²SCAN can give a metal moments that are too large, or that the real one lacks, and can choose the wrong order."], "values": {"filled_shells": {"Co 3d": {"electrons_per_atom": 7.5, "centre_eV": -3.04, "lower_mark_eV": -5.3, "upper_mark_eV": -0.8}, "Pt 5d": {"electrons_per_atom": 8.9, "centre_eV": -3.53, "lower_mark_eV": -6.1, "upper_mark_eV": -1.1}, "Ga 4s": {"electrons_per_atom": 1.3, "centre_eV": -6.94, "lower_mark_eV": -9.8, "upper_mark_eV": -0.7}, "Ga 4p": {"electrons_per_atom": 2.1, "centre_eV": -5.03, "lower_mark_eV": -7.9, "upper_mark_eV": -1.8}}, "states_at_the_fermi_level_per_eV_per_atom": 0.71, "mean_states_per_eV_per_atom_in_ranges_from_the_fermi_level": {"−1.5 to 0 eV": 0.91, "−0.3 to 0 eV": 0.73, "0 to 0.3 eV": 0.64, "0 to 1.5 eV": 0.44}, "shares_at_the_fermi_level_percent": {"Pt 5d": 83, "Co 3d": 5, "Ga 4s": 2, "Ga 4p": 2, "the rest": 7}, "states_at_the_fermi_level_per_eV_per_atom_of_its_element": {"Co 3d": 0.42, "Pt 5d": 0.79, "Ga 4s": 0.1, "Ga 4p": 0.094}}, "structure": {"cell": {"a": 3.894, "c": 11.711}, "sites": [["Co", "1a", 0, 0, 0], ["Pt", "1c", 0.5, 0.5, 0], ["Pt", "2e", 0, 0.5, 0.5], ["Pt", "2h", 0.5, 0.5, 0.3324], ["Pt", "4i", 0, 0.5, 0.1639], ["Ga", "2g", 0, 0, 0.3329]], "relaxed_in": "r²SCAN", "starting_structure": "a calculated one from the Alexandria database"}, "ground_state": {"method": "r²SCAN", "program": "our DFT code", "energy_above_hull_meV_per_atom": 23, "magnetic_order": "ferromagnetic"}, "notes_on_the_results": {"notes": ["Within 1.5 eV of the Fermi level the density of states, per eV and atom and averaged over about 0.1 eV, is highest (1.38) at the lower end of that range. Within 1.5 eV of the Fermi level it is lowest (0.14) at +1.35 eV."]}, "run_times": {"this_property": ["Our DFT code, r²SCAN single point with density of states (12 atoms, 243 k-points, 1,734-point k-mesh for the density of states, spin-polarised): 75 s on 16 vCPUs (Intel Xeon)."]}}